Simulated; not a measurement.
{"formula": "Ca5La", "space_group": "P4/mmm", "property": "plasma frequency and Fermi velocity", "method": {"name": "r²SCAN", "program": "The DFT code and BoltzTraP2 26.3.1", "known_error": "In our tests on 28 metals, its plasma frequencies missed the measured ones by 13% in the median and were mostly too high, most of all in the magnets Fe and FeSn, at 1.7 and 2.6 times the measured."}, "notes": ["BoltzTraP2 interpolated the bands from 1356 irreducible k-points. The sums over the Fermi surface are at 300 K, without spin–orbit coupling. The plasma frequency is Drude's, unscreened. All electrons are taken to have one mean free path λ, which isn't calculated. Correlations that make electrons heavier are left out.", "These are the figures of the magnetic order that is given, and can change much with that order.", "The remaining notes are on the crystal's structure and ground state.", "r²SCAN can give a metal moments that are too large, or that the real one lacks, and can choose the wrong order."], "caution": "The crystal's structure or ground state is in some doubt; see the notes after the results.", "values": {"plasma_frequency_eV": 2.45, "rms_fermi_velocity_1e5_m_per_s": 2.93, "resistivity_times_mean_free_path_1e-16_ohm_m2": 26.5, "lowest_plasma_frequency_eV": 2.01, "highest_plasma_frequency_eV": 2.65, "resistivity_times_mean_free_path_along_best_axis_1e-16_ohm_m2": 23.5, "resistivity_times_mean_free_path_along_worst_axis_1e-16_ohm_m2": 35.4, "spin_polarisation_of_current_percent": -37}, "structure": {"cell": {"a": 3.956, "c": 16.32}, "sites": [["Ca", "1a", 0, 0, 0], ["Ca", "2g", 0, 0, 0.3377], ["Ca", "2h", 0.5, 0.5, 0.1694], ["La", "1d", 0.5, 0.5, 0.5]], "relaxed_in": "r²SCAN", "starting_structure": "a calculated one from the Alexandria database"}, "ground_state": {"method": "r²SCAN", "program": "dft", "energy_above_hull_meV_per_atom": 34, "magnetic_order": "ferromagnetic"}, "notes_on_the_results": {"notes": ["The plasma frequency is 2.65 eV in the ab plane and 2.01 along c, with a root mean square of 2.45.", "The resistivity times λ is 23.5 × 10⁻¹⁶ Ω m² in the ab plane and 35.4 along c, with a harmonic mean of 26.5.", "The mean plasma frequency is 1.38 eV for the majority spin and 2.03 eV for the minority spin, which add in squares. In these sums the two spins have 0.48 and 0.66 states per eV and atom, with root-mean-square velocities of 2.53 and 3.19 × 10⁵ m/s. With one relaxation time, the current's spin polarisation is 37%, in favour of the minority spin.", "The remaining notes are on the crystal's structure and ground state.", "Another structure of this formula, one from Alexandria in space group P-6m2, lies 29 meV per atom below the crystal."]}, "run_times": {"this_property": ["r²SCAN single point with band energies, 9 runs (6 atoms, 512 k-points, spin-polarised): from 23 s (bands at 225 k-points) to 1.9 min (bands at 1,356 k-points) on 16 vCPUs, summing to 7.0 min.", "BoltzTraP2, band interpolation and Boltzmann transport, 5 runs (6 atoms): from 3 s (17 bands, 44 irreducible k-points) to 14 s (17 bands, 1,356 irreducible k-points) on 4 vCPUs (Intel Xeon), summing to 30 s.", "Together these used 1.9 vCPU-hours."]}}